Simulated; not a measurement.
{"formula": "C17H15BrO3S", "space_group": "P-1", "property": "band gap", "method": {"name": "HSE06, without phonons or spin–orbit coupling, but for the values that name the coupling", "program": "dft", "known_error": "In our tests on crystals of molecules or rare-gas atoms, HSE06's gap was 2 to 4.6 eV narrower than our G₀W₀'s and 3.8 narrower than one measured band gap, though 0.3 above one edge of absorption."}, "notes": ["HSE06's band edges were sought on its k-mesh, at points where the ground state's bands lie at or near their edges, and where its own levels pointed to a narrower gap. So a place that symmetry doesn't fix is usually taken from those bands, and is only rough.", "Coordinates of k are in the reciprocal axes of the conventional cell."], "values": {"band_gap_eV": 4.15, "gap_type": "indirect, but nearly direct", "valence_top_at": "near k = (0.22, 0.09, 0.47)", "conduction_bottom_at": "zone-boundary point k = (0, 0.5, 0.5)", "least_direct_gap_eV": 4.17, "least_direct_gap_at": "near k = (0.27, 0.18, −0.11)", "band_gap_with_spin_orbit_eV": 4.15}, "structure": {"cell": {"a": 7.902, "b": 9.808, "c": 9.97, "alpha": 78.73, "beta": 78.93, "gamma": 77.73}, "sites": [["C", "2i", 0.0292, 0.2943, 0.3944], ["C", "2i", 0.0725, 0.5625, 0.6371], ["C", "2i", 0.0966, 0.186, 0.3202], ["C", "2i", 0.1678, 0.1227, 0.5342], ["C", "2i", 0.1884, 0.072, 0.4094], ["C", "2i", 0.2168, 0.1141, 0.7779], ["C", "2i", 0.237, 0.0496, 0.6507], ["C", "2i", 0.25, 0.3839, 0.9725], ["C", "2i", 0.269, 0.2498, 0.0514], ["C", "2i", 0.2785, 0.6027, 0.1944], ["C", "2i", 0.2844, 0.9366, 0.3973], ["C", "2i", 0.3326, 0.9147, 0.6373], ["C", "2i", 0.3544, 0.8626, 0.5133], ["C", "2i", 0.3967, 0.4319, 0.8929], ["C", "2i", 0.4206, 0.7868, 0.0266], ["C", "2i", 0.4338, 0.1638, 0.0528], ["C", "2i", 0.4373, 0.6527, 0.1082], ["H", "2i", -0.0052, 0.4829, 0.6371], ["H", "2i", 0.0907, 0.185, 0.794], ["H", "2i", 0.1148, 0.547, 0.7372], ["H", "2i", 0.1219, 0.4502, 0.9725], ["H", "2i", 0.188, 0.5463, 0.558], ["H", "2i", 0.1723, 0.6224, 0.1333], ["H", "2i", 0.2241, 0.0335, 0.8697], ["H", "2i", 0.2309, 0.6601, 0.2822], ["H", "2i", 0.3198, 0.1762, 0.7684], ["H", "2i", 0.3029, 0.8927, 0.303], ["H", "2i", 0.3071, 0.49, 0.2352], ["H", "2i", 0.2918, 0.8528, 0.027], ["H", "2i", 0.3899, 0.85, 0.7242], ["H", "2i", 0.3814, 0.537, 0.832], ["H", "2i", 0.4474, 0.0589, 0.1139], ["O", "2i", 0.0711, 0.7163, 0.8897], ["O", "2i", 0.0702, 0.2568, 0.5247], ["O", "2i", 0.1035, 0.0383, 0.1345], ["S", "2i", 0.0826, 0.185, 0.1484], ["Br", "2i", 0.492, 0.6785, 0.5033]], "relaxed_in": "r²SCAN+rVV10", "starting_structure": "a measured one from the Crystallography Open Database"}, "ground_state": {"method": "r²SCAN+rVV10", "program": "dft", "energy_above_hull_meV_per_atom": 208, "band_gap_eV": 3.43, "magnetic_order": "none"}, "notes_on_the_results": {"notes": ["Spin–orbit coupling doesn't change the gap in r²SCAN on this structure, and so is taken not to change HSE06's."]}, "run_times": {"this_property": ["HSE06 single point with band energies (74 atoms, 8 k-points, bands at 7 k-points): 52 s on 32 vCPUs (Intel Xeon).", "r²SCAN single point, 2 runs (74 atoms): 14 s (12 k-points) and 42 s (60 k-points) on 16 vCPUs (Intel Xeon).", "r²SCAN single point with band energies, 3 runs (74 atoms, 12 k-points): from 45 s (bands at 45 k-points) to 66 s (bands at 67 k-points) on 16 vCPUs (Intel Xeon), summing to 2.6 min.", "r²SCAN+SOC single point with band energies (74 atoms, 12 k-points, with a search for the band edges over many further k-points): 95 s on 16 vCPUs (Intel Xeon).", "Together these used 1.8 vCPU-hours.", "Of these, the runs added for a study of the band edges with spin–orbit coupling (methods run: r²SCAN, r²SCAN+SOC) used 82 vCPU-minutes.", "A calculation may also rest on runs that weren't added for it."]}}